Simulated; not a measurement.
{"film": "amorphous In–Ga–Zn oxide (In:Ga:Zn = 2:1:3)", "defect": "one H in an oxygen vacancy", "method": "Plane-wave PAW DFT in VASP 6.6.1, with the potentials In_d, Ga_d_GW, Zn, O and H, at 450 eV, in a periodic amorphous cell of about 72 metal atoms, made self-consistent at the one k-point (¼, ¼, ¼). Each run begins with a rough one in PBEsol, which in a charged cell gives a BRMIX warning, as it starts from neutral atoms. Every run is a single point at a structure that r²SCAN relaxed in our DFT code, in a cell that a learned potential had quenched. A defect's structure is a minimum from a search about one site. It needn't be the lowest there, nor its charge the stable one. The cell has one defect for about 100 O, and a uniform background cancels any charge. Its O are matched to the perfect film's by the least movement, which also names any vacant site, and a distance from the defect is from the nearest of that site and its H. r²SCAN and LAK are meta-GGAs, and HSE06 is a screened hybrid. A quadrupole coupling, as NMR sees it, is C_Q = eQV_zz/h, where V_zz is the largest principal value in size of the electric field gradient at the nucleus, with the atoms at rest and no spin. η is that tensor's asymmetry, from 0 to 1, and near 1 the sign of C_Q means little. Q is 2.85783 for ²H, −25.58 for ¹⁷O, 772 for ¹¹⁵In, 107 for ⁷¹Ga and 122 for ⁶⁷Zn, in mb (Pyykkö, Mol. Phys. 116, 1328, 2018), the last good to 8%. The cores are frozen, so their polarisation is left out. The atoms described are any H, any hydroxyl's O, the nearest metal to any H on metal and, where electrons are trapped, the nearby metal or pair of metals whose spheres gain most s electrons in r²SCAN. Beside an H, those must also match the metals that hold the electrons in our DFT code. If that leaves no O or no metal, the most changed one is added, which is that within 4 Å whose 1s level the defect moves most, up or down. In, Ga and Zn count as bonded to O within 2.65, 2.35 and 2.5 Å, and to H within 2.45, 2.2 and 2.25, and H to O within 1.3. Sites with no such form, which can be most of them, give no value. Two sites that lead to one form count once, and a quantity is over those that have it in all its methods.", "film's_making": "The film is modelled by 7 cubic, periodic and stoichiometric cells of 162 atoms, with no surface and no hydrogen of their own. A learned potential cooled each from a melt, at 10 K/ps from 1,900 to 700 K, at no pressure. 3 more of this film's cells were dropped for beginning to crystallise. r²SCAN relaxed the cells to zero pressure, though a cube keeps a shear stress of about 1 GPa, and aged them: it put a vacancy (neutral, and +2) or a proton at each O, or a hydride beside each metal atom, relaxed, undid that and relaxed again, and kept any form that was over 0.04 eV lower with no O–O or metal–metal bond. A wider search can still find lower ones. A sputtered or ALD film isn't made so, and its structure may differ.", "known_errors": "Against PySCF's r²SCAN with all electrons in 11 small molecules, the gradients at In, Ga and Zn were on average 10 to 12% too small with the usual potentials, and 2 to 4% with semicore ones, which free the next s and p shells. With either they were about 4% too small at O, and 3% too large at H. In four cells of amorphous InGaZnO₄, semicore potentials raised In's by 10%, Ga's by 9% and Zn's by 4%. No value here is corrected for that. In five defects' cells with the usual potentials, a cutoff of 600 eV or four k-points moved an element's in r²SCAN by under 1% on average. No larger cell was tried, and no second code has repeated a film.", "lab_check": "Against seven measured couplings of Zn, Ga and O in crystalline oxides and hydroxides, r²SCAN's median miss was 20%, which misses our bar of 15%, LAK's 20% and HSE06's 18%. r²SCAN's were 20 to 26% too small at three Ga, 43% at the one Zn, and up to 17% too large at three O. With semicore potentials, which we tried afterwards, its median miss was 18%. We found none at In or H, or in a film.", "summary_of": "Quadrupole couplings", "density_g/cm³": 6.06, "cells": 7, "the size of ²H's C_Q at an H on metal at charge +1, in MHz": {"values": 21, "how_many_of_those_are_of_a_form_that": {"leaves a lasting rearrangement of the film": 2}, "mean": {"r²SCAN": 0.051, "LAK": 0.052, "HSE06": 0.052}, "standard_deviation": {"r²SCAN": 0.014, "LAK": 0.014, "HSE06": 0.014}, "least": {"r²SCAN": 0.033, "LAK": 0.034, "HSE06": 0.035}, "most": {"r²SCAN": 0.087, "LAK": 0.09, "HSE06": 0.088}, "mean_by_the_atom's_neighbours,_or_for_a_hydroxyl's_H_by_its_O's": {"GaZn (3 values)": {"r²SCAN": 0.068, "LAK": 0.07, "HSE06": 0.069}, "In2 (6 values)": {"r²SCAN": 0.044, "LAK": 0.046, "HSE06": 0.045}, "InZn (6 values)": {"r²SCAN": 0.05, "LAK": 0.051, "HSE06": 0.051}}}, "the size of ²H's C_Q at an H on metal at charge −1 (with two electrons trapped on metals), in MHz": {"values": 25, "how_many_of_those_are_of_a_form_that": {"leaves a lasting rearrangement of the film": 7, "lies over another that a wider search found at its site": 11, "is of a sort that in HSE06 is almost never as stable as charge +1, except in Ga-rich films with no In": 25, "is shallow in r²SCAN, and may ionise in a larger cell": 19, "relaxes to another structure in HSE06": 3}, "mean": {"r²SCAN": 0.055, "LAK": 0.057, "HSE06": 0.057}, "standard_deviation": {"r²SCAN": 0.013, "LAK": 0.014, "HSE06": 0.013}, "least": {"r²SCAN": 0.033, "LAK": 0.034, "HSE06": 0.035}, "most": {"r²SCAN": 0.09, "LAK": 0.093, "HSE06": 0.091}, "mean_by_the_atom's_neighbours,_or_for_a_hydroxyl's_H_by_its_O's": {"In2 (4 values)": {"r²SCAN": 0.045, "LAK": 0.047, "HSE06": 0.046}, "InZn (5 values)": {"r²SCAN": 0.064, "LAK": 0.066, "HSE06": 0.066}, "Zn2 (5 values)": {"r²SCAN": 0.05, "LAK": 0.052, "HSE06": 0.052}}}, "the size of ¹¹⁵In's C_Q at a metal with a share of the trapped electrons at charge −1 (with two electrons trapped on metals), in MHz": {"values": 27, "how_many_of_those_are_of_a_form_that": {"leaves a lasting rearrangement of the film": 9, "lies over another that a wider search found at its site": 8, "is of a sort that in HSE06 is almost never as stable as charge +1, except in Ga-rich films with no In": 27, "is shallow in r²SCAN, and may ionise in a larger cell": 19, "relaxes to another structure in HSE06": 5}, "mean": {"r²SCAN": 314, "LAK": 324, "HSE06": 334}, "standard_deviation": {"r²SCAN": 104, "LAK": 105, "HSE06": 109}, "least": {"r²SCAN": 158, "LAK": 165, "HSE06": 176}, "most": {"r²SCAN": 564, "LAK": 571, "HSE06": 595}, "mean_by_the_atom's_neighbours,_or_for_a_hydroxyl's_H_by_its_O's": {"3 O (4 values)": {"r²SCAN": 325, "LAK": 335, "HSE06": 343}, "4 O (16 values)": {"r²SCAN": 309, "LAK": 320, "HSE06": 330}, "5 O (4 values)": {"r²SCAN": 285, "LAK": 294, "HSE06": 304}}}, "the size of ¹¹⁵In's C_Q at the nearest metal to an H on metal at charge +1, in MHz": {"values": 7, "how_many_of_those_are_of_a_form_that": {"leaves a lasting rearrangement of the film": 1}, "mean": {"r²SCAN": 221, "LAK": 220, "HSE06": 232}, "standard_deviation": {"r²SCAN": 100, "LAK": 100, "HSE06": 105}, "least": {"r²SCAN": 104, "LAK": 102, "HSE06": 107}, "most": {"r²SCAN": 414, "LAK": 414, "HSE06": 434}, "mean_by_the_atom's_neighbours,_or_for_a_hydroxyl's_H_by_its_O's": {"4 O and 1 H (4 values)": {"r²SCAN": 281, "LAK": 279, "HSE06": 295}, "5 O and 1 H (3 values)": {"r²SCAN": 142, "LAK": 140, "HSE06": 148}}}, "the size of ¹¹⁵In's C_Q at the nearest metal to an H on metal at charge −1 (with two electrons trapped on metals), in MHz": {"values": 8, "how_many_of_those_are_of_a_form_that": {"is shallow in r²SCAN, and may ionise in a larger cell": 6, "is of a sort that in HSE06 is almost never as stable as charge +1, except in Ga-rich films with no In": 8, "relaxes to another structure in HSE06": 1, "leaves a lasting rearrangement of the film": 2, "lies over another that a wider search found at its site": 4}, "mean": {"r²SCAN": 243, "LAK": 243, "HSE06": 255}, "standard_deviation": {"r²SCAN": 82, "LAK": 81, "HSE06": 85}, "least": {"r²SCAN": 149, "LAK": 147, "HSE06": 155}, "most": {"r²SCAN": 335, "LAK": 335, "HSE06": 353}, "mean_by_the_atom's_neighbours,_or_for_a_hydroxyl's_H_by_its_O's": {"4 O and 1 H (3 values)": {"r²SCAN": 247, "LAK": 247, "HSE06": 258}, "5 O and 1 H (5 values)": {"r²SCAN": 241, "LAK": 240, "HSE06": 253}}}, "the size of ¹⁷O's C_Q at the most changed O within 4 Å at charge +1, in MHz": {"values": 21, "how_many_of_those_are_of_a_form_that": {"leaves a lasting rearrangement of the film": 2}, "mean": {"r²SCAN": 2.79, "LAK": 2.62, "HSE06": 2.93}, "standard_deviation": {"r²SCAN": 1.34, "LAK": 1.25, "HSE06": 1.39}, "least": {"r²SCAN": 0.88, "LAK": 0.8, "HSE06": 1.01}}, "the size of ¹⁷O's C_Q at the most changed O within 4 Å at charge −1 (with two electrons trapped on metals), in MHz": {"values": 25, "how_many_of_those_are_of_a_form_that": {"leaves a lasting rearrangement of the film": 7, "lies over another that a wider search found at its site": 11, "is of a sort that in HSE06 is almost never as stable as charge +1, except in Ga-rich films with no In": 25, "is shallow in r²SCAN, and may ionise in a larger cell": 19, "relaxes to another structure in HSE06": 3}, "mean": {"r²SCAN": 3.39, "LAK": 3.17, "HSE06": 3.54}, "standard_deviation": {"r²SCAN": 1.26, "LAK": 1.16, "HSE06": 1.3}, "least": {"r²SCAN": 1.45, "LAK": 1.33, "HSE06": 1.51}, "most": {"r²SCAN": 5.86, "LAK": 5.48, "HSE06": 5.98}, "mean_by_the_atom's_neighbours,_or_for_a_hydroxyl's_H_by_its_O's": {"InGaZn2 (3 values)": {"r²SCAN": 2.48, "LAK": 2.36, "HSE06": 2.6}, "InZn2 (5 values)": {"r²SCAN": 4.4, "LAK": 4.05, "HSE06": 4.61}}}, "the size of ⁶⁷Zn's C_Q at a metal with a share of the trapped electrons at charge −1 (with two electrons trapped on metals), in MHz": {"values": 9, "how_many_of_those_are_of_a_form_that": {"is shallow in r²SCAN, and may ionise in a larger cell": 8, "lies over another that a wider search found at its site": 6, "is of a sort that in HSE06 is almost never as stable as charge +1, except in Ga-rich films with no In": 9, "relaxes to another structure in HSE06": 1, "leaves a lasting rearrangement of the film": 2}, "mean": {"r²SCAN": 21.7, "LAK": 22.5, "HSE06": 22.8}, "standard_deviation": {"r²SCAN": 8.8, "LAK": 8.8, "HSE06": 9.1}, "least": {"r²SCAN": 12.2, "LAK": 13.0, "HSE06": 13.2}, "most": {"r²SCAN": 38.2, "LAK": 39.2, "HSE06": 40.4}}, "the size of ⁶⁷Zn's C_Q at the nearest metal to an H on metal at charge +1, in MHz": {"values": 10, "how_many_of_those_are_of_a_form_that": {"leaves a lasting rearrangement of the film": 1}, "mean": {"r²SCAN": 19.4, "LAK": 19.7, "HSE06": 20.1}, "standard_deviation": {"r²SCAN": 7.0, "LAK": 6.9, "HSE06": 7.1}, "least": {"r²SCAN": 9.1, "LAK": 9.3, "HSE06": 9.6}, "most": {"r²SCAN": 29.3, "LAK": 29.4, "HSE06": 29.8}}, "the size of ⁶⁷Zn's C_Q at the nearest metal to an H on metal at charge −1 (with two electrons trapped on metals), in MHz": {"values": 12, "how_many_of_those_are_of_a_form_that": {"leaves a lasting rearrangement of the film": 3, "lies over another that a wider search found at its site": 5, "is of a sort that in HSE06 is almost never as stable as charge +1, except in Ga-rich films with no In": 12, "is shallow in r²SCAN, and may ionise in a larger cell": 9, "relaxes to another structure in HSE06": 1}, "mean": {"r²SCAN": 23.3, "LAK": 23.8, "HSE06": 24.1}, "standard_deviation": {"r²SCAN": 7.9, "LAK": 8.0, "HSE06": 8.1}, "least": {"r²SCAN": 9.8, "LAK": 9.9, "HSE06": 10.1}, "most": {"r²SCAN": 37.9, "LAK": 38.5, "HSE06": 39.6}, "mean_by_the_atom's_neighbours,_or_for_a_hydroxyl's_H_by_its_O's": {"3 O and 1 H (9 values)": {"r²SCAN": 23.4, "LAK": 23.8, "HSE06": 24.2}, "4 O and 1 H (3 values)": {"r²SCAN": 23.0, "LAK": 23.6, "HSE06": 23.8}}}, "the size of ⁷¹Ga's C_Q at a metal with a share of the trapped electrons at charge −1 (with two electrons trapped on metals), in MHz": {"values": 6, "how_many_of_those_are_of_a_form_that": {"leaves a lasting rearrangement of the film": 1, "lies over another that a wider search found at its site": 5, "is of a sort that in HSE06 is almost never as stable as charge +1, except in Ga-rich films with no In": 6, "is shallow in r²SCAN, and may ionise in a larger cell": 4}, "mean": {"r²SCAN": 18.7, "LAK": 19.4, "HSE06": 19.4}, "standard_deviation": {"r²SCAN": 4.2, "LAK": 4.7, "HSE06": 4.3}, "least": {"r²SCAN": 14.9, "LAK": 14.2, "HSE06": 15.2}, "most": {"r²SCAN": 25.6, "LAK": 26.6, "HSE06": 26.4}}, "the size of ⁷¹Ga's C_Q at the nearest metal to an H on metal at charge +1, in MHz": {"values": 4, "mean": {"r²SCAN": 17.1, "LAK": 17.2, "HSE06": 17.8}, "standard_deviation": {"r²SCAN": 7.8, "LAK": 7.8, "HSE06": 8.0}, "least": {"r²SCAN": 9.2, "LAK": 9.4, "HSE06": 10.0}, "most": {"r²SCAN": 27.6, "LAK": 27.7, "HSE06": 28.6}}, "the size of ⁷¹Ga's C_Q at the nearest metal to an H on metal at charge −1 (with two electrons trapped on metals), in MHz": {"values": 4, "how_many_of_those_are_of_a_form_that": {"is shallow in r²SCAN, and may ionise in a larger cell": 3, "lies over another that a wider search found at its site": 2, "is of a sort that in HSE06 is almost never as stable as charge +1, except in Ga-rich films with no In": 4, "leaves a lasting rearrangement of the film": 2, "relaxes to another structure in HSE06": 1}, "mean": {"r²SCAN": 17.9, "LAK": 18.0, "HSE06": 18.3}, "standard_deviation": {"r²SCAN": 5.4, "LAK": 5.5, "HSE06": 5.4}, "least": {"r²SCAN": 13.5, "LAK": 13.6, "HSE06": 13.9}, "most": {"r²SCAN": 25.6, "LAK": 25.9, "HSE06": 26.3}}}